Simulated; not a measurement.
{"formula": "K2LaPaSe4", "space_group": "P2/m", "property": "plasma frequency and Fermi velocity", "method": {"name": "r²SCAN+rVV10", "program": "The DFT code and BoltzTraP2 26.3.1", "known_error": "In our tests on 28 metals, its plasma frequencies missed the measured ones by 13% in the median and were mostly too high, most of all in the magnets Fe and FeSn, at 1.7 and 2.6 times the measured."}, "notes": ["BoltzTraP2 interpolated the bands from 638 irreducible k-points. The sums over the Fermi surface are at 300 K, without spin–orbit coupling. The plasma frequency is Drude's, unscreened. All electrons are taken to have one mean free path λ, which isn't calculated. Correlations that make electrons heavier are left out.", "In reality an actinide's 5f bands are much changed by spin–orbit coupling and by correlation, which are left out, so these figures are only a rough guide wherever those bands reach the Fermi level.", "These are the figures of the magnetic order that is given, and can change much with that order.", "The remaining notes are on the crystal's structure and ground state.", "Few compounds of Pa have been made, so a missing competing phase is likelier than usual.", "A partly filled 5f shell has several states in r²SCAN, and a calculation can end in one that is up to 0.1 eV per atom above the lowest, with another gap and another ranking of the magnetic orders.", "r²SCAN puts the filled 5f levels of protactinium too high and the empty ones too low, which can close a gap, and then makes its magnetic order unreliable.", "r²SCAN+rVV10 can give a metal moments that are too large, or that the real one lacks, and can choose the wrong order."], "caution": "The crystal's structure or ground state is in some doubt; see the notes after the results.", "values": {"plasma_frequency_eV": 0.87, "rms_fermi_velocity_1e5_m_per_s": 1.71, "resistivity_times_mean_free_path_1e-16_ohm_m2": 122, "lowest_plasma_frequency_eV": 0.76, "highest_plasma_frequency_eV": 0.92, "resistivity_times_mean_free_path_along_best_axis_1e-16_ohm_m2": 103, "resistivity_times_mean_free_path_along_worst_axis_1e-16_ohm_m2": 170, "spin_polarisation_of_current_percent": 79}, "structure": {"cell": {"a": 7.504, "b": 4.299, "c": 7.989, "beta": 108.1}, "sites": [["K", "1a", 0, 0, 0], ["K", "1e", 0.5, 0.5, 0], ["La", "1f", 0, 0.5, 0.5], ["Pa", "1g", 0.5, 0, 0.5], ["Se", "2m", 0.2477, 0, 0.7179], ["Se", "2n", 0.2691, 0.5, 0.2852]], "relaxed_in": "r²SCAN+rVV10", "starting_structure": "a calculated one from the Alexandria database"}, "ground_state": {"method": "r²SCAN+rVV10", "program": "dft", "energy_above_hull_meV_per_atom": 31, "magnetic_order": "ferromagnetic", "kind_of_order_is_decided_in_this_method": false}, "notes_on_the_results": {"notes": ["The plasma frequency is 0.76 eV at 12° from c and 0.92 across that direction, with a root mean square of 0.87.", "The resistivity times λ is 103 × 10⁻¹⁶ Ω m² along b, 111 at 18° from [101] and 170 at 14° from [10−1], with a harmonic mean of 122.", "The mean plasma frequency is 0.82 eV for the majority spin and 0.28 eV for the minority spin, which add in squares. In these sums the two spins have 0.27 and 0.03 states per eV and atom, with root-mean-square velocities of 1.70 and 1.79 × 10⁵ m/s. With one relaxation time, the current's spin polarisation is 79%, in favour of the majority spin.", "The remaining notes are on the crystal's structure and ground state.", "The ground state's moments on protactinium are the spins alone, without the orbital moments that spin–orbit coupling brings. The real moments on protactinium, and their order, may be quite different, or they may vanish.", "The magnetic order is undecided, since the states that were compared may fill their orbitals differently.", "Spin–orbit coupling takes the ground state's density of states at the Fermi level from 0.34 to 0.49 per eV per atom."]}, "run_times": {"this_property": ["r²SCAN+rVV10 single point with band energies, 5 runs (8 atoms, 360 k-points, spin-polarised): from 35 s (bands at 91 k-points) to 78 s (bands at 638 k-points) on 16 vCPUs (Intel Xeon), summing to 5.0 min.", "BoltzTraP2, band interpolation and Boltzmann transport, 3 runs (8 atoms, 6 bands): from 2 s (91 irreducible k-points) to 4 s (638 irreducible k-points) on 4 vCPUs (AMD EPYC), summing to 8 s.", "Together these used 80 vCPU-minutes."]}}